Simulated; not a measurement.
{"formula": "TiSbSe4", "space_group": "C2/m", "property": "one free layer's structure and bands, and the energy to peel it off the crystal", "method": {"name": "r²SCAN+rVV10", "program": "dft", "known_error": "In our tests its exfoliation energies lay within the wide scatter of measurements for three crystals and 35% under the one measurement for a fourth, and of gapless layers only graphene has been compared, whose work function it put 0.3 eV too low."}, "notes": ["The layer's values leave out spin–orbit coupling.", "The shortest contact between the crystal's layers is Se–Se.", "The layer was relaxed with about 14 Å of vacuum between its images, keeping its symmetry, and wasn't tested for distortions or unstable vibrations. Its cell is converged to about 0.3% by its stress, with any steps made between relaxations in fixed cells.", "The space group and the ground state are the bulk crystal's, as are the sizes of the errors in the later notes, though their warnings about the method hold for the layer too."], "values": {"exfoliation_energy_meV_per_Å2": 18.5, "exfoliation_energy_meV_per_atom": 75, "layer_band_gap_eV": 0.0, "layer_states_at_fermi_level_per_eV_per_atom": 0.45, "layer_work_function_eV": 5.7, "layer_magnetic_order": "none", "layer_thickness_between_outermost_nuclei_Å": 3.12, "layer_strain_when_freed_percent": {"least": -0.4, "greatest": 0.1}, "layer_spacing_in_the_crystal_Å": 6.09, "shortest_contact_between_layers_Å": 3.58}, "structure": {"free_layer": {"layer_group_in_its_standard_setting": "p2/m11", "cell": {"a": 3.697, "b": 6.578, "gamma": 90.0}, "columns": ["element", "x", "y", "height_Å"], "atoms": [["Ti", 0.0, 0.0, 0.0], ["Sb", 0.5, 0.5, 0.0], ["Se", 0.0, 0.309, -1.562], ["Se", 0.5, 0.8442, -1.495], ["Se", 0.5, 0.1558, 1.495], ["Se", 0.0, 0.691, 1.562]], "relaxed_in": "r²SCAN+rVV10"}, "bulk_crystal": {"cell": {"a": 13.836, "b": 3.693, "c": 6.602, "beta": 118.28}, "sites": [["Ti", "2a", 0, 0, 0], ["Sb", "2d", 0, 0.5, 0.5], ["Se", "4i", 0.1285, 0, 0.8182], ["Se", "4i", 0.3775, 0, 0.7231]], "relaxed_in": "r²SCAN+rVV10", "starting_structure": "a calculated one from the Alexandria database"}}, "ground_state": {"method": "r²SCAN+rVV10", "program": "dft", "energy_above_hull_meV_per_atom": 38, "magnetic_order": "none"}, "run_times": {"this_property": ["r²SCAN+rVV10 single point, 11 runs (6 atoms): from 19 s (135 k-points, spin-polarised, cell with vacuum) to 31 s (1,485 k-points) on 16 vCPUs (AMD EPYC), summing to 4.4 min.", "r²SCAN+rVV10 single point, 2 runs (6 atoms, 135 k-points, cell with vacuum): 22 s each on 4 vCPUs (AMD EPYC).", "r²SCAN+rVV10 relaxation in a fixed cell, 4 runs (6 atoms, 135 k-points, cell with vacuum): from 8 s (4 steps) to 14 s (5 steps) on 16 vCPUs (AMD EPYC), summing to 48 s.", "r²SCAN+rVV10 single point with band energies (6 atoms, 135 k-points, bands at 176 k-points, cell with vacuum): 11 s on 16 vCPUs (AMD EPYC).", "Together these used 89 vCPU-minutes."]}}